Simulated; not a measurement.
{"formula": "BaInF6", "space_group": "P2/c", "property": "band gap", "method": {"name": "HSE06, without phonons or spin–orbit coupling", "program": "dft", "known_error": "We have no test on such magnets, and in our tests on 44 magnetic insulators of 3d metals HSE06 missed the measured gap by 0.7 eV on average."}, "notes": ["Whether the gap is direct is judged in the zone of the magnetic cell, which is twice as large as the crystal's primitive cell and folds its bands.", "HSE06 with spin–orbit coupling isn't set up here for magnets.", "Spin–orbit coupling, which is left out, may change this gap.", "The remaining notes are on the crystal's structure and ground state.", "r²SCAN can choose the wrong magnetic order, or give one to a crystal that really has none."], "caution": "The crystal's structure or ground state is in some doubt; see the notes after the results.", "structure": {"cell": {"a": 4.73, "b": 7.811, "c": 6.702, "beta": 97.64}, "sites": [["Ba", "2e", 0, 0.2233, 0.25], ["In", "2f", 0.5, 0.7561, 0.25], ["F", "4g", 0.1494, 0.4233, 0.6627], ["F", "4g", 0.2164, 0.0659, 0.6233], ["F", "4g", 0.4436, 0.2932, 0.0409]], "relaxed_in": "r²SCAN", "starting_structure": "a calculated one from the Alexandria database"}, "values": {"band_gap_eV": 3.07, "gap_type": "indirect", "least_direct_gap_eV": 3.14, "band_gap_with_spin_orbit_eV": null, "sizes_of_the_largest_moments_within_atomic_spheres_μB": {"F": 0.47}}, "ground_state": {"method": "r²SCAN", "program": "dft", "energy_above_hull_meV_per_atom": 91, "band_gap_eV": 1.4, "magnetic_order": "antiferromagnetic", "kind_of_order_is_decided_in_this_method": false}, "notes_on_the_results": {"notes": ["The remaining notes are on the crystal's structure and ground state.", "The crystal's relaxation began in space group R-3m with 8 atoms in the primitive cell, and didn't keep that symmetry.", "Against the structure on which the magnetic orders were first compared, the lowest one's relaxation strains the crystal by up to 6.1% and shifts atoms by up to 0.35 Å."]}, "run_times": {"this_property": ["HSE06 single point with band energies (32 atoms, 18 k-points, bands at 8 k-points, spin-polarised): 83 s on 16 vCPUs (AMD EPYC)."]}}